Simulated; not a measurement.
{"formula": "Rb3NbF6", "space_group": "P-1", "property": "refractive index and optical absorption", "method": {"name": "r²SCAN by independent particles, moved to HSE06's gap, without excitons, local fields, phonons or spin–orbit coupling", "program": "dft", "known_error": "We have no test on magnets, and in our tests on 54 other crystals with direct gaps over 1.2 eV, it missed the refractive index measured below the gap by 3% on average."}, "notes": ["The onsets share the error of HSE06's gap. In our one test on a magnet of a 4d or 5d metal HSE06's gap was about 2 eV wider than the measured one, and in 44 magnetic insulators of 3d metals it missed by 0.7 eV on average.", "Coordinates of k are in the reciprocal axes of the conventional cell.", "The remaining notes are on the crystal's structure and ground state.", "r²SCAN can choose the wrong magnetic order, or give one to a crystal that really has none."], "caution": "Some of these results are doubtful; see the notes after them.", "values": {"refractive_index_at_long_wavelengths": 1.47, "electronic_permittivity": 2.17, "refractive_index_at_589_nm": 1.48, "refractive_index_at_589_nm_by_polarisation": {"at 42° from b": 1.47, "at 32° from c": 1.48, "at 8° from a": 1.49}, "birefringence_at_long_wavelengths": 0.018, "birefringence_at_589_nm": 0.02, "abbe_number": null, "onset_of_direct_absorption_at_1_per_μm_eV": 4.69, "onset_above_band_gap_eV": 2.29, "onset_of_direct_absorption_at_10_per_μm_eV": 8.48, "direct_absorption_at_589_nm_per_μm": 0, "efficiency_of_an_ideal_solar_cell_0.5_μm_thick_by_direct_absorption_percent": 1.4}, "structure": {"cell": {"a": 6.297, "b": 6.519, "c": 6.608, "alpha": 62.46, "beta": 61.92, "gamma": 59.59}, "sites": [["Rb", "1a", 0, 0, 0], ["Rb", "2i", 0.244, 0.2494, 0.2706], ["Nb", "1h", 0.5, 0.5, 0.5], ["F", "2i", 0.2158, 0.7947, 0.3509], ["F", "2i", 0.31, 0.6057, 0.8104], ["F", "2i", 0.332, 0.2264, 0.663]], "relaxed_in": "r²SCAN", "starting_structure": "a calculated one from the Alexandria database"}, "ground_state": {"method": "r²SCAN", "program": "dft", "energy_above_hull_meV_per_atom": 47, "magnetic_order": "ferromagnetic", "kind_of_order_is_decided_in_this_method": false}, "notes_on_the_results": {"notes": ["Every transition is moved up by 1.50 eV, which makes the least direct gap 2.40 eV, as in HSE06. That is also its band gap.", "The transition across r²SCAN's least direct gap, at the zone-boundary point k = (0.5, 0.5, 0), is forbidden or nearly so: its Kane energy 2|p|²/m is under 0.01 eV. No transition at that point up to 3.0 eV higher has a mean Kane energy of 1 eV.", "Direct absorption that is under 1 per μm, but can still matter in a thick piece, begins at the least direct gap of 2.40 eV.", "Some polarisation reaches 1 per μm at 4.32 eV, and each has done so by 5.68 eV. But they don't all reach it at once until 6.31 eV.", "Up to 9 eV, the mean ε₂, smoothed by 0.1 eV, has peaks of 0.21 at 6.8 eV and 0.88 at 8.8 eV.", "The mean index rises by 0.0011 from 656 to 486 nm, for an Abbe number of 441.5, which doesn't count, since the crystal absorbs at or near those wavelengths.", "Sunlight (AM1.5G) offers 7.5 mA/cm² above the band gap of 2.40 eV, of which a film 500 nm thick on a mirror, with no reflection at its front, absorbs 0.7. With only the radiative loss of a perfect absorber with that gap, a film's efficiency would be 1.4%. That is as uncertain as the absorption near the edge.", "The shift exceeds the gap that it corrects, so the strength of the absorption near the edge is uncertain. Where that absorption is strong, the index is uncertain too, even at long wavelengths. In a magnet one shift for all transitions is crude, and those within an ion's own shell, which colour many such crystals, are missing.", "The remaining notes are on the crystal's structure and ground state.", "The magnetic order is undecided, since the lowest states are too close to rank with confidence.", "Without a U, the gap in r²SCAN of a compound with moments on an open d shell can be several times too narrow."]}, "run_times": {"this_property": ["HSE06 single point with band energies (10 atoms, 48 k-points, bands at 5 k-points, spin-polarised): 42 s on 16 vCPUs (Intel Xeon).", "r²SCAN single point with independent-particle optics (10 atoms, 6×6×6 k-mesh, 86 bands, k·p interpolation between the k-points, spin-polarised): 55 s on 16 vCPUs (Intel Xeon).", "r²SCAN single point with independent-particle optics (10 atoms, 6×6×6 k-mesh, 1 k-point for the optics, 20 empty bands, spin-polarised): 40 s on 16 vCPUs (Intel Xeon).", "Together these used 37 vCPU-minutes."]}}